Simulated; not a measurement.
{"formula": "Sr2CoReO6", "space_group": "R-3", "property": "magnetic ground state among collinear orders", "method": {"name": "r²SCAN+U (U = 2.3 eV on Co)", "program": "dft", "known_error": "On oxides and halides with a U in our tests, it told rightly whether a magnet has a net moment or is an antiferromagnet in 158 of 184, missed measured ordered moments by 0.3 μB on average, and gave an order to 10 of 11 that really have none. Its competing phases and elements may have used any of our builds. Put on one zero, their energies agreed within 0.13 meV per atom in nine of ten, but about one magnetic run in fifty ended in another state."}, "notes": ["The moments are spins alone, and a site's is that within a sphere whose radius is about 0.4 of its atom's shortest bond. That holds only a third to three quarters of a 4d or 5d ion's spin.", "The values with spin–orbit coupling rest on a further run, with no atom moved and the spins started along c. All the others leave it out.", "The magnetic orders were compared without spin–orbit coupling, which is strong on Re, and can change which is lowest.", "With a U, an order of the d orbitals can distort a crystal far more than it really does."], "caution": "Some of these results are doubtful; see the notes after them.", "structure": {"cell": {"a": 5.625, "c": 13.525}, "sites": [["Sr", "6c", 0, 0, 0.2504], ["Co", "3a", 0, 0, 0], ["Re", "3b", 0, 0, 0.5], ["O", "18f", 0.0135, 0.4615, 0.2465]], "relaxed_in": "r²SCAN+U (U = 2.3 eV on Co)", "starting_structure": "a measured one from the Crystallography Open Database"}, "values": {"magnetic_order": "ferrimagnetic", "kind_of_order_is_decided_in_this_method": true, "net_moment_μB_per_formula_unit": 2.0, "magnetisation_T": 0.19, "site_moments_μB": {"Co": 2.59, "Re": -0.41}, "spin_polarisation_at_fermi_level_percent": -100, "whole_band_gap_of_the_insulating_spin_eV": 2.22, "with_spin_orbit": {"sizes_of_spin_moments_μB": {"Co": 2.59, "Re": 0.38}, "net_spin_moment_μB_per_formula_unit": 2.07}, "without_it_on_the_same_k_points": {"sizes_of_spin_moments_μB": {"Co": 2.59, "Re": 0.41}, "net_spin_moment_μB_per_formula_unit": 2.0}, "list_of_orders": [{"order": "parallel spins on Co with Re opposed", "energy_meV_per_magnetic_atom": 0}, {"order": "spins opposed in all of the Co–Co pairs at 5.56 Å and none at 5.62 Å", "energy_meV_per_magnetic_atom": 21}, {"order": "spins opposed in 1/3 of the Co–Co pairs at 5.56 Å and 2/3 at 5.62 Å", "energy_meV_per_magnetic_atom": 26}, {"order": "spins opposed in 2/3 of the Co–Co pairs at 5.56 Å and 2/3 at 5.62 Å", "energy_meV_per_magnetic_atom": 30}]}, "ground_state": {"method": "r²SCAN+U", "program": "dft", "energy_above_hull_meV_per_atom": 0}, "notes_on_the_results": {"notes": ["By their coarse meshes of k-points, the list's energies can be several meV off.", "The polarisation is averaged over about 0.1 eV, and is negative since it favours the minority spin.", "The crystal's relaxation began in space group I4/m with 10 atoms in the primitive cell, and didn't keep that symmetry.", "The lowest calculated mixture of competing phases rests on the fitted energy of Co, with which that metal's compounds are usually off by 0.1 eV for each of its atoms, and seldom by over 0.3. Alloys and other metal-rich compounds of Co are left out in r²SCAN+U, and one of them might lower the mixture.", "The pairs that O bridges at over 140° are Co–O–Re at 3.95 Å (165°), all opposed.", "This is the lowest state found from nine collinear starts. The list's distances and energies, per Co, are from rougher runs with fewer k-points, on the structure relaxed from parallel spins. With the two compared states relaxed and with the full k-points, the best other state whose large spins aren't parallel (spins opposed in 2/3 of the pairs at 5.56 Å and 2/3 at 5.62 Å) lies 7.3 meV per Co higher. The list leaves out further states, from +32 up.", "The best other state, which lay at +30 meV per Co in the rougher runs, has relaxed into a structure that differs from the ground state's by a strain of up to 1.9% and shifts of up to 0.27 Å. A start with parallel spins that is relaxed from there reaches no clearly lower form.", "The electrons with a U may settle in several states, and this is the lowest that a search found in this cell. The orbitals with a U have less symmetry than the starting structure, and the atoms were free to follow. A run that starts from free atoms' orbitals, with high parallel spins, ends instead in another metallic state. That lies 42 meV per atom above the lowest state that a search of the orbitals finds, with both on a starting guess that a learned potential had relaxed and DFT hadn't.", "It is a half-metal, with its gap in the majority spin.", "The crystal comes out as a metal with its U, which suits insulators: a U favours moments, and an order of charges or orbitals that would open a gap can be missed.", "Spin–orbit coupling takes the ground state's density of states at the Fermi level from 0.11 to 0.15 per eV per atom."]}}